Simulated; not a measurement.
{"formula": "Ca5Mg4Rh4", "space_group": "I4/m", "property": "surface energy and work function", "of": {"face": "(0 0 1)", "termination": "Ca5Mg4Rh4, with Ca5Mg4Rh4 at 2.12 Å beneath it as cut"}, "method": {"name": "r²SCAN on a slab", "program": "dft", "known_error": "In our r²SCAN tests, work functions were 0.2 eV too low on average and up to 0.7 (37 faces of 16 crystals), and five elements' mean surface energies within 21% of measurement; compounds' are untested."}, "notes": ["The surface stress is rough: in our test on one face of a metal, it went from 0.8 to 1.9 N/m with the mesh and the thickness.", "The cut breaks 11.7 Ca–Rh (3.08 to 3.11 Å), 8.8 Ca–Ca (3.56 to 3.61 Å), 5.9 Ca–Mg (3.27 Å), 5.9 Mg–Mg (3.10 Å) and 5.9 Mg–Rh (2.66 Å) bonds per nm², for the two new faces together.", "The slab is bare and stoichiometric. A learned potential (PET-OMat) chose its cut and starting positions, from which r²SCAN relaxed it. A reconstruction may have been missed, and no other thickness was tried."], "structure": {"cell": {"a": 11.67, "c": 4.235}, "sites": [["Ca", "2a", 0, 0, 0], ["Ca", "8h", 0.2931, 0.3676, 0], ["Mg", "8h", 0.1109, 0.5806, 0], ["Rh", "8h", 0.0533, 0.2533, 0]], "relaxed_in": "r²SCAN", "starting_structure": "a calculated one from the Alexandria database", "slab": {"atoms": 65, "thickness_A": 10.6, "surface_cell": {"a": 11.67, "b": 11.67, "gamma": 90.0}}}, "values": {"surface_energy_J_per_m2": 0.92, "work_function_eV": 3.11, "tensile_surface_stress_averaged_over_directions_N_per_m": 0.9, "outer_atoms_move_out_from_slab_middle_A": {"Mg": 0.06, "Rh": -0.37, "Ca": {"least": 0.01, "greatest": 0.46}}}, "ground_state": {"method": "r²SCAN", "program": "dft", "energy_above_hull_meV_per_atom": 39, "magnetic_order": "none"}, "run_times": {"this_property": ["The learned potential PET-OMat, first guess at the structure, which DFT may not use (13 atoms): 10 s on 4 vCPUs (Intel Xeon).", "The learned potential PET-OMat, screening and relaxations of candidate slabs, 3 runs (at most 112 atoms): from 34 s (1 face) to 4.7 min (14 faces) on 16 vCPUs, summing to 6.2 min.", "r²SCAN relaxation in a fixed cell, 5 runs (cell with vacuum): from 79 s (26 atoms, 36 k-points, 4 steps) to 2.5 min (52 atoms, 18 k-points, 5 steps) on 16 vCPUs (Intel Xeon), summing to 8.8 min.", "r²SCAN single point, 10 runs: from 65 s (13 atoms, 728 k-points) to 3.3 min (26 atoms, 416 k-points) on 16 vCPUs (Intel Xeon), summing to 18 min.", "Together these used 8.8 vCPU-hours.", "These runs were for 5 cuts of its faces together."]}}